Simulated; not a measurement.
{"formula": "Ba2MgS3", "space_group": "Pnma", "property": "Seebeck coefficient against doping and temperature", "of": {"carriers": "electrons"}, "method": {"name": "Boltzmann equation at a constant relaxation time, on r²SCAN's bands with spin–orbit coupling and without rVV10", "program": "The DFT code and BoltzTraP2 26.3.1", "known_error": "In our only tests with gaps over 1 eV in r²SCAN, on three oxides and TiCoSb, whose gaps reach 2.2 eV, it fell short of all 14 measured coefficients, typically by a third. Our checks add no k-points between the lines that a note describes, so a value can occasionally be off by several times what they show, above all where many bands cross near an edge, as in a supercell."}, "notes": ["Each mass is that of one parabolic band with as many electrons and the same conductivity or Seebeck coefficient.", "The values without an axis are for grains of all orientations side by side.", "While one sign of carrier conducts, the coefficient depends on how the relaxation time changes with energy, and not on its length. The second set of values has scattering in proportion to the density of states, which in doped crystals missed measurements by more, nearly always falling short, and sometimes had the wrong sign.", "The highest power factor is sought among the dopings of 10¹⁷ to 10²¹ per cm³ that give the coefficient the carriers' own sign, and leave the Fermi level within 0.5 eV of the gap.", "Doping only moves the Fermi level in the static crystal's bands, which is crude at 10²¹ per cm³. Phonon drag and polarons are left out, and whether the crystal can be so doped or so heated isn't calculated.", "The remaining notes are on the crystal's structure and ground state.", "The gap in r²SCAN+rVV10 is typically 20 to 30% too narrow, by our tests."], "values": {"net_doping_per_cm3": [1e+18, 1e+19, 1e+20, 1e+21], "seebeck_coefficient_microvolt_per_K": {"300 K": [-406, -215, -70, null], "600 K": [-496, -300, -126, null], "900 K": [-549, -352, -168, null]}, "seebeck_coefficient_with_scattering_by_density_of_states_microvolt_per_K": {"300 K": [-360, -173, -44, null], "600 K": [-447, -253, -86, null], "900 K": [-497, -301, -120, null]}, "seebeck_coefficient_by_axis_microvolt_per_K": {"a": {"300 K": [-405, -214, -68, null], "600 K": [-494, -298, -123, null], "900 K": [-546, -350, -165, null]}, "b": {"300 K": [-406, -215, -70, null], "600 K": [-498, -302, -128, null], "900 K": [-553, -357, -173, null]}, "c": {"300 K": [-406, -215, null, null], "600 K": [-496, -300, null, null], "900 K": [-545, -348, -161, null]}}, "conductivity_over_relaxation_time_1e18_per_ohm_m_s": {"300 K": [0.056, 0.56, 5.4, null], "600 K": [0.055, 0.54, 5.2, null], "900 K": [0.052, 0.52, 5.0, null]}, "conductivity_over_relaxation_time_by_axis_1e18_per_ohm_m_s": {"a": {"300 K": [0.053, 0.53, 5.0, null], "600 K": [0.051, 0.51, 4.8, null], "900 K": [0.048, 0.48, 4.6, null]}, "b": {"300 K": [0.075, 0.75, 7.2, null], "600 K": [0.073, 0.73, 7.1, null], "900 K": [0.071, 0.71, 6.9, null]}, "c": {"300 K": [0.041, 0.41, 4.0, null], "600 K": [0.04, 0.4, null, null], "900 K": [0.038, 0.38, 3.6, null]}}, "fermi_level_above_the_conduction_band_bottom_eV": {"300 K": [-0.06, 0.01, 0.15, null], "600 K": [-0.17, -0.04, 0.13, null], "900 K": [-0.3, -0.12, 0.1, null]}, "conductivity_mass_in_electron_masses": {"300 K": [0.5, 0.5, 0.52, null], "600 K": [0.52, 0.52, 0.54, null], "900 K": [0.54, 0.54, 0.56, null]}, "seebeck_mass_in_electron_masses": {"300 K": [0.5, 0.51, 0.51, null], "600 K": [0.51, 0.51, 0.52, null], "900 K": [0.51, 0.51, 0.52, null]}, "highest_power_factor_over_relaxation_time_1e10_W_per_m_K2_s": {"300 K": 3.0, "600 K": 8.3, "900 K": 14}, "doping_at_that_power_factor_per_cm3": {"300 K": 3e+19, "600 K": 8e+19, "900 K": 1e+20}, "seebeck_coefficient_at_that_power_factor_microvolt_per_K": {"300 K": -132, "600 K": -138, "900 K": -144}, "gap_of_these_bands_eV": 2.67}, "structure": {"cell": {"a": 8.872, "b": 4.317, "c": 17.153}, "sites": [["Ba", "4c", 0.0823, 0.25, 0.2136], ["Ba", "4c", 0.2335, 0.25, 0.9547], ["Mg", "4c", 0.1233, 0.25, 0.6306], ["S", "4c", 0.0043, 0.25, 0.4011], ["S", "4c", 0.1785, 0.25, 0.7705], ["S", "4c", 0.3722, 0.25, 0.5722]], "relaxed_in": "r²SCAN+rVV10", "starting_structure": "a calculated one from the Open Quantum Materials Database"}, "ground_state": {"method": "r²SCAN+rVV10", "program": "dft", "energy_above_hull_meV_per_atom": 0, "magnetic_order": "none"}, "notes_on_the_results": {"notes": ["The bands have a gap of 2.67 eV, against a gap of 2.69 eV without spin–orbit coupling.", "The sums count the calculated bands' states within 1.2 eV of the band edges, with BoltzTraP2's limit on the Fermi function's argument (fd._FD_XMAX) set to 60. For the second set, our script finds the mean squared velocity at each energy in bins of 0.005 meV, on up to eight randomly shifted k-meshes.", "BoltzTraP2 interpolated the bands from 342 k-points that symmetry leaves distinct, and misses further points near the edges by about 1 meV. The crystal's lattice planes lie up to 17.2 Å apart, so each k-point near a band edge was put on a line of 16 across the zone, at right angles to those planes. As a check, the sums were repeated with lines of half as many, and with a Fourier series that is smoother from one line to the next, each time with other random shifts. That changes the given tables of Seebeck coefficients and conductivities by 5% or less, with a coefficient's size taken as at least 86 μV/K and at most 500. Any that it changes by over 5%, or doesn't give, is null, as is an axis's coefficient wherever its conductivity is. So is any mass or power factor that rests on one, or itself changes by over 10%, or whose best doping isn't settled.", "A Seebeck coefficient is also null where the Fermi level would lie over 0.5 eV beyond the gap, which wasn't calculated.", "The remaining notes are on the crystal's structure and ground state.", "An estimate puts this formula's other structure higher. It rests on a stored DFT result in the DFT code's r²SCAN, shifted by a fit to the scale of the DFT code's r²SCAN+rVV10. Only the shift depends on a structure that a learned potential relaxed."]}, "run_times": {"this_property": ["r²SCAN single point (24 atoms, 16 k-points): 19 s on 4 vCPUs (AMD EPYC).", "r²SCAN single point (24 atoms, 72 k-points): 16 s on 16 vCPUs (AMD EPYC).", "r²SCAN single point with band energies (24 atoms, 16 k-points, bands at 32 k-points): 17 s on 16 vCPUs (AMD EPYC).", "r²SCAN single point with band energies (24 atoms, 16 k-points, bands at 4 k-points): 22 s on 4 vCPUs (AMD EPYC).", "r²SCAN+SOC single point with band energies, 3 runs (24 atoms, 16 k-points): from 26 s (bands at 42 k-points) to 77 s (bands at 57 k-points) on 16 vCPUs, summing to 2.4 min.", "r²SCAN+SOC single point with band energies, 2 runs (24 atoms, 16 k-points): 2.4 min (bands at 126 k-points) and 3.0 min (bands at 125 k-points) on 16 vCPUs (Intel Xeon).", "BoltzTraP2, band interpolation and Boltzmann transport, 3 runs (24 atoms, 27 bands): from 15 s (184 irreducible k-points) to 30 s (342 irreducible k-points) on 4 vCPUs (AMD EPYC), summing to 63 s.", "Together these used 2.3 vCPU-hours."]}}